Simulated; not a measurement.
{"material": "amorphous SiO₂/largely crystalline HfO₂ with an oxide layer of 75% Ac and 25% Lu", "family": "dipole layers between amorphous silica and largely crystalline hafnia", "design": {"dopant": "Ac", "codopant": "Lu", "share": 25}, "added_cations_1e14_per_cm2": {"Ac": 5.44, "Lu": 1.81}, "method": "Learned potentials made this structure. NEP89 quenched the two films, and PET-MAD relaxed them, and then, with every mass set to 25 u, melted the middle of the stack at 5000 K, held it at 3200 K for 4.5 ps, cooled it to 1400 K in 9 ps and then to 100 K, and relaxed it. r²SCAN at 500 eV (PAW, Γ point, dipole correction) then relaxed it for up to 12 steps, towards 0.12 eV/Å. Atoms tagged 0 stayed where the potentials put them, and those tagged 2 moved as one body. The undoped stacks' and crystalline oxides' values were calculated beforehand in the DFT code, with the same PAW files. A threshold shift is the vacuum step of a blank, which is the same stack with a layer of HfO₂, less this stack's.", "check_against_measurements": "This method missed its check: for six elements, differences between mean shifts were 0.32 V off, where 0.25 was allowed and predicting no change gives 0.44. That supports a large change's direction, and not its size. The other quantities are unchecked. No measured shift was compared for Ac. No measured shift was compared for Lu.", "limits": "There is no silicon channel, gate metal or fixed charge, and the layer was put at the interface by hand. The potentials have no explicit long-range electrostatics. PET-MAD's energies favour large dipoles more than r²SCAN's do, so it probably exaggerates differences between layers. The slab's free faces can set its gap. The melt's height is fixed by an assumed volume for each oxide, which the added thickness mostly repeats.", "note": "This is one small glass. Its step scatters from glass to glass by 0.6 to 1.2 V, depending on the layer, so only the mean of many is a prediction. A state's shares are as the DFT code divides it among the atoms, and another division would give other shares.", "zero_of_the_shifts": "The blank only adds HfO₂ to HfO₂, which should shift nothing, yet its vacuum step lies 0.26 ± 0.05 V from that of the stack with no layer, for an unknown cause. So the zero of these shifts is unsure by about that much, and those from the blank were mostly more negative than the measured ones.", "threshold_shift_of_all_cells_V": {"mean": -0.499, "standard_error": 0.071, "cells": 128, "mean_from_the_stack_with_no_layer": -0.234}, "r2SCAN": {"vacuum_step_hafnia_less_silica_eV": 1.159, "slab_gap_eV": 1.662, "highest_filled_state_shares": {"O": 0.95, "Si": 0.0, "Hf": 0.03, "Lu": 0.0, "Ac": 0.02}, "lowest_empty_state_shares": {"O": 0.54, "Si": 0.46, "Hf": 0.0, "Lu": 0.0, "Ac": 0.0}, "threshold_shift_V": -1.932, "largest_force_left_eV_per_angstrom": 0.098, "dopants": {"Ac": {"effective_coordination_number": 5.57, "oxygen_bond_angstrom": 2.528, "share_of_its_oxygens_on_Si": 0.27, "share_of_its_oxygens_on_Hf": 0.65}, "Lu": {"effective_coordination_number": 5.11, "oxygen_bond_angstrom": 2.201, "share_of_its_oxygens_on_Si": 0.45, "share_of_its_oxygens_on_Hf": 0.55}}, "Si_O_Si_bridges": 43, "oxygens_on_one_Si": 9, "O_O_bonds": 0}, "structure_from_the_learned_potentials": {"cell_angstrom": [10.5, 10.5, 30.0], "elements": "O O O O O O Si O O O O Si O Si O O O O O O Si Si O O O Si O O Si Si O O Si O O O Si Si O O O Si O Si O Si O O O O O Si Si Si O O Si Si O Si O Si O Si O O O Si O O O Si O O O Hf O O O Hf Hf Hf O O O Hf Hf O O O O O O O O O O O Hf O O Hf O Hf O Hf O O Hf Hf O O Hf O O Hf Hf Hf O O O O O Hf Hf Hf O O O O O O Hf O O O Hf Hf O O Hf Hf O O O Lu Ac Ac Lu O O Ac O O O O Ac O O O O O Ac Ac", "tags": "10001101011011010100010001101011110100110100101110011000110110110010001012112222121121221212222111111221211221212112211222212111121221121112221211111111111111111111", "positions_angstrom": [[9.768, 5.857, 15.111], [0.661, 9.747, 8.3], [6.392, 0.08, 6.035], [7.056, 6.276, 7.925], [4.499, 5.481, 17.363], [6.473, 4.319, 9.63], [3.548, 4.322, 8.547], [10.404, 10.284, 13.33], [1.014, 5.761, 5.677], [1.911, 8.076, 9.548], [2.748, 10.001, 13.628], [2.032, 4.522, 5.976], [1.178, 3.972, 14.91], [6.75, 9.347, 10.064], [0.21, 8.219, 6.182], [8.529, 2.263, 9.599], [8.786, 9.761, 7.025], [4.001, 5.206, 9.889], [6.623, 9.384, 8.45], [3.448, 2.837, 9.194], [7.683, 5.137, 8.856], [2.918, 1.1, 13.358], [4.848, 4.446, 7.578], [6.923, 8.059, 6.1], [3.56, 4.6, 5.324], [0.777, 6.954, 9.439], [4.371, 1.352, 12.627], [0.083, 6.417, 8.089], [1.744, 9.788, 9.477], [8.781, 2.547, 8.05], [7.663, 8.05, 10.411], [5.126, 3.781, 11.93], [1.828, 2.696, 15.777], [1.675, 1.604, 12.429], [0.452, 0.403, 5.922], [2.852, 1.905, 14.746], [10.4, 6.648, 6.478], [6.131, 1.59, 6.603], [10.294, 4.724, 12.861], [8.809, 6.796, 12.368], [1.228, 3.154, 5.527], [10.131, 4.392, 14.475], [7.602, 1.926, 7.162], [0.953, 1.858, 6.488], [0.443, 6.23, 10.773], [5.069, 4.354, 5.971], [8.517, 5.694, 10.101], [5.406, 9.316, 10.886], [6.995, 1.978, 11.917], [2.431, 1.623, 7.098], [10.278, 2.245, 7.542], [0.415, 0.644, 12.081], [8.191, 1.466, 10.945], [3.51, 1.493, 8.29], [5.62, 2.829, 5.651], [5.017, 1.381, 7.756], [7.75, 6.662, 11.16], [5.409, 4.834, 10.739], [8.871, 6.285, 5.992], [5.632, 2.43, 12.742], [0.993, 10.217, 10.826], [7.275, 6.494, 6.333], [6.201, 6.129, 11.464], [10.368, 6.265, 12.392], [2.263, 4.556, 7.588], [8.531, 4.134, 7.918], [7.814, 10.482, 10.532], [10.399, 9.663, 6.855], [6.222, 5.468, 5.578], [3.064, 0.186, 9.099], [2.93, 8.998, 18.569], [7.186, 9.444, 6.914], [9.422, 1.746, 18.867], [4.113, 10.324, 24.663], [4.177, 9.251, 20.703], [9.35, 8.285, 20.44], [9.35, 2.678, 22.662], [7.61, 7.884, 24.618], [7.615, 10.327, 24.666], [5.861, 3.926, 24.246], [5.696, 2.825, 20.572], [7.612, 1.267, 23.141], [6.153, 4.618, 19.867], [7.721, 1.116, 16.947], [4.111, 2.632, 24.613], [2.33, 2.418, 20.549], [4.116, 6.512, 23.14], [9.362, 0.148, 22.852], [3.88, 7.544, 15.052], [4.11, 5.075, 24.671], [9.341, 8.924, 15.457], [2.356, 2.672, 22.661], [0.616, 5.071, 24.676], [9.358, 7.926, 22.66], [5.864, 0.149, 22.849], [9.003, 4.51, 19.729], [0.566, 1.446, 21.077], [5.816, 7.042, 19.025], [4.329, 5.57, 19.328], [7.686, 6.901, 20.854], [0.525, 6.747, 21.004], [5.865, 9.177, 24.238], [5.858, 2.675, 22.658], [9.454, 7.238, 16.531], [7.611, 5.076, 24.675], [9.543, 2.761, 20.58], [0.153, 4.892, 17.45], [0.606, 2.629, 24.616], [9.36, 3.926, 24.25], [6.042, 8.34, 20.586], [5.864, 5.396, 22.856], [2.315, 6.316, 19.02], [7.612, 6.515, 23.146], [4.072, 6.707, 21.018], [6.286, 9.498, 14.518], [2.366, 9.174, 24.239], [0.616, 6.509, 23.143], [7.698, 0.443, 19.024], [4.159, 1.433, 21.022], [2.372, 7.921, 22.654], [7.605, 2.633, 24.619], [4.12, 7.882, 24.611], [9.364, 5.399, 22.864], [2.462, 8.055, 20.399], [4.112, 1.263, 23.138], [0.384, 5.5, 19.348], [0.728, 9.137, 20.212], [7.725, 9.541, 20.787], [2.88, 3.412, 16.748], [0.621, 7.88, 24.61], [6.071, 9.63, 18.884], [2.364, 5.394, 22.853], [9.363, 9.178, 24.244], [9.046, 9.501, 18.637], [7.534, 6.986, 17.002], [0.614, 10.321, 24.669], [7.527, 5.754, 18.769], [4.173, 0.11, 19.038], [7.617, 1.83, 20.841], [2.36, 0.146, 22.85], [0.611, 1.261, 23.143], [2.362, 3.925, 24.246], [0.893, 3.813, 20.273], [5.865, 7.924, 22.654], [9.6, 1.529, 11.738], [0.945, 8.822, 14.459], [2.447, 5.927, 16.322], [4.72, 8.654, 13.087], [9.205, 3.148, 17.149], [4.498, 0.299, 17.052], [0.964, 7.956, 16.49], [5.291, 2.65, 16.661], [5.793, 1.72, 18.938], [9.155, 3.205, 14.933], [0.666, 1.768, 16.394], [9.449, 6.94, 18.765], [5.506, 8.422, 16.698], [3.804, 3.75, 20.031], [6.039, 2.5, 14.28], [0.885, 7.226, 13.147], [2.457, 1.239, 18.974], [7.421, 4.194, 17.485], [0.77, 10.257, 18.008], [8.161, 0.477, 14.708]]}, "structure_after_r2SCAN": {"cell_angstrom": [10.5, 10.5, 30.0], "elements": "O O O O O O Si O O O O Si O Si O O O O O O Si Si O O O Si O O Si Si O O Si O O O Si Si O O O Si O Si O Si O O O O O Si Si Si O O Si Si O Si O Si O Si O O O Si O O O Si O O O Hf O O O Hf Hf Hf O O O Hf Hf O O O O O O O O O O O Hf O O Hf O Hf O Hf O O Hf Hf O O Hf O O Hf Hf Hf O O O O O Hf Hf Hf O O O O O O Hf O O O Hf Hf O O Hf Hf O O O Lu Ac Ac Lu O O Ac O O O O Ac O O O O O Ac Ac", "tags": "10001101011011010100010001101011110100110100101110011000110110110010001012112222121121221212222111111221211221212112211222212111121221121112221211111111111111111111", "positions_angstrom": [[10.229, 6.139, 15.098], [0.661, 9.747, 8.3], [6.392, 0.08, 6.035], [7.056, 6.276, 7.925], [5.193, 5.709, 17.488], [6.482, 4.314, 9.603], [3.548, 4.322, 8.547], [10.76, 10.517, 13.41], [1.014, 5.761, 5.677], [1.996, 8.049, 9.405], [3.013, 10.097, 13.587], [2.032, 4.522, 5.976], [1.641, 4.283, 14.947], [6.818, 9.345, 10.066], [0.21, 8.219, 6.182], [8.582, 2.274, 9.588], [8.786, 9.761, 7.025], [4.03, 5.204, 9.878], [6.623, 9.384, 8.45], [3.448, 2.837, 9.194], [7.683, 5.137, 8.856], [3.168, 1.171, 13.223], [4.848, 4.446, 7.578], [6.923, 8.059, 6.1], [3.56, 4.6, 5.324], [0.839, 6.954, 9.406], [4.694, 1.372, 12.628], [0.083, 6.417, 8.089], [1.782, 9.739, 9.458], [8.781, 2.547, 8.05], [7.796, 8.075, 10.364], [5.236, 3.828, 11.931], [2.346, 2.966, 15.706], [2.005, 1.586, 12.128], [0.452, 0.403, 5.922], [2.997, 2.06, 14.523], [10.4, 6.648, 6.478], [6.131, 1.59, 6.603], [10.612, 4.881, 12.899], [8.896, 6.796, 12.344], [1.228, 3.154, 5.527], [10.576, 4.651, 14.537], [7.602, 1.926, 7.162], [0.953, 1.858, 6.488], [0.487, 6.279, 10.74], [5.069, 4.354, 5.971], [8.563, 5.692, 10.06], [5.47, 9.27, 10.852], [7.221, 2.096, 11.93], [2.431, 1.623, 7.098], [10.278, 2.245, 7.542], [0.656, 0.679, 12.019], [8.327, 1.47, 10.95], [3.51, 1.493, 8.29], [5.62, 2.829, 5.651], [5.017, 1.381, 7.756], [7.847, 6.686, 11.129], [5.46, 4.874, 10.734], [8.871, 6.285, 5.992], [5.868, 2.541, 12.778], [1.048, 10.083, 10.828], [7.275, 6.494, 6.333], [6.288, 6.172, 11.395], [10.503, 6.404, 12.394], [2.263, 4.556, 7.588], [8.531, 4.134, 7.918], [7.843, 10.522, 10.514], [10.399, 9.663, 6.855], [6.222, 5.468, 5.578], [3.064, 0.186, 9.099], [3.703, 9.294, 18.637], [7.186, 9.444, 6.914], [10.124, 2.105, 18.991], [4.853, 10.732, 24.766], [4.911, 9.624, 20.795], [10.084, 8.692, 20.544], [10.09, 3.085, 22.765], [8.35, 8.292, 24.721], [8.356, 10.734, 24.769], [6.601, 4.333, 24.349], [6.424, 3.162, 20.677], [8.352, 1.674, 23.244], [6.851, 4.987, 20.068], [8.421, 1.52, 17.083], [4.851, 3.039, 24.716], [3.059, 2.741, 20.626], [4.856, 6.919, 23.243], [10.103, 0.555, 22.955], [4.472, 7.709, 15.133], [4.85, 5.482, 24.774], [9.903, 9.135, 15.595], [3.096, 3.079, 22.764], [1.356, 5.479, 24.779], [10.098, 8.333, 22.763], [6.605, 0.556, 22.952], [9.746, 4.912, 19.934], [1.299, 1.832, 21.194], [6.506, 7.364, 19.153], [5.023, 5.896, 19.453], [8.408, 7.288, 20.978], [1.264, 7.105, 21.107], [6.605, 9.584, 24.341], [6.598, 3.082, 22.761], [10.127, 7.39, 16.696], [8.351, 5.484, 24.778], [10.284, 3.126, 20.677], [0.702, 5.452, 17.498], [1.346, 3.037, 24.719], [10.1, 4.334, 24.353], [6.767, 8.704, 20.681], [6.604, 5.803, 22.959], [3.029, 6.644, 19.107], [8.353, 6.922, 23.249], [4.779, 7.065, 21.128], [6.863, 9.665, 14.686], [3.106, 9.581, 24.342], [1.356, 6.916, 23.246], [8.413, 0.805, 19.135], [4.89, 1.802, 21.139], [3.112, 8.328, 22.757], [8.345, 3.04, 24.722], [4.86, 8.29, 24.714], [10.104, 5.806, 22.966], [3.215, 8.422, 20.481], [4.852, 1.67, 23.241], [1.088, 5.891, 19.47], [1.488, 9.493, 20.307], [8.435, 9.921, 20.898], [3.567, 3.623, 16.505], [1.361, 8.287, 24.713], [6.816, 9.942, 18.952], [3.104, 5.801, 22.956], [10.104, 9.585, 24.346], [9.804, 9.894, 18.783], [8.218, 7.214, 17.175], [1.354, 10.728, 24.772], [8.235, 6.076, 18.966], [4.927, 0.46, 19.091], [8.348, 2.199, 20.952], [3.101, 0.553, 22.953], [1.352, 1.669, 23.246], [3.102, 4.332, 24.349], [1.641, 4.119, 20.182], [6.605, 8.331, 22.757], [9.8, 1.478, 11.616], [1.267, 8.932, 14.449], [3.095, 6.144, 16.408], [5.183, 8.932, 13.272], [9.85, 3.394, 17.252], [5.201, 0.644, 17.134], [1.599, 8.188, 16.477], [6.004, 3.054, 16.776], [6.515, 2.04, 19.054], [9.632, 3.465, 15.049], [1.238, 2.144, 16.536], [10.143, 7.331, 18.919], [6.115, 8.586, 16.866], [4.53, 4.061, 20.078], [6.3, 2.745, 14.282], [0.987, 7.495, 12.966], [3.192, 1.551, 19.067], [8.124, 4.485, 17.717], [1.526, 10.536, 18.033], [8.695, 0.66, 14.867]]}, "run_times": ["melt and quench of 2 cells with the learned potential PET-MAD, 64 runs (164 atoms): 3,224 to 7,169 s each on 4 vCPUs (AMD EPYC, Intel Xeon).", "r²SCAN relaxation, 128 runs (164 atoms): 343 to 2,541 s each on 16 vCPUs (AMD EPYC, Intel Xeon).", "HSE06 single point, 4 runs (164 atoms): 760 to 2,092 s each on 16 vCPUs (AMD EPYC, Intel Xeon)."]}